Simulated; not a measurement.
{"formula": "HgAu2F8", "space_group": "P4/mcc", "property": "Mössbauer parameters", "of": {"nucleus": "197Au"}, "method": {"name": "r²SCAN", "program": "dft", "known_error": "Those of linear gold(I) were 11 to 38% too small, and those of square-planar gold(III) up to 1.9 mm/s off, most of all where the measured one is near zero."}, "notes": ["Spin–orbit coupling is left out, which can move the gradients at and beside Hg and Au. In our tests it moved some heavy elements' by next to nothing, and Bi's in Bi₂Se₃ by over half.", "The remaining notes are on the crystal's structure and ground state.", "In our tests on compounds of Rh, Ir, Pd, Pt or Au with oxygen or a halogen, the gap in r²SCAN was typically 30 to 50% narrower than HSE06's, which may itself be too wide.", "With spin–orbit coupling a gap in r²SCAN is usually too narrow, so it needn't be nearer the real one than the gap without."], "caution": "The crystal's structure or ground state is in some doubt; see the notes after the results.", "structure": {"cell": {"a": 5.786, "c": 10.452}, "sites": [["Hg", "2a", 0, 0, 0.25], ["Au", "4e", 0, 0.5, 0], ["F", "16n", 0.152, 0.3131, 0.1286]], "relaxed_in": "r²SCAN", "starting_structure": "a measured one from the Crystallography Open Database"}, "values": {"sites": {"Au": {"isomer_shift_mm_per_s": null, "quadrupole_splitting_mm_per_s": -2.36, "Vzz_1e21_V_per_m2": -22.2, "asymmetry": 0.14, "Vzz_axis": "at right angles to c"}}}, "ground_state": {"method": "r²SCAN", "program": "dft", "energy_above_hull_meV_per_atom": 0, "magnetic_order": "none"}, "notes_on_the_results": {"notes": ["The parameters are for atoms at rest. Velocities are for the γ ray of 77.3 keV. The splitting has the sign of eQVzz, for the ground level's tabulated quadrupole moment Q of +547 mb (Stone, IAEA, INDC(NDS)-0833, 2021).", "At Au the isomer shift comes out as −0.80 mm/s.", "By Löwdin's projections in the DFT code, Au's d orbitals hold 8.81 electrons, and dxy + dx²−y² − (dxz + dyz)/2 − dz² is −0.91, with z along the axis of Vzz. These counts move charge from anions to cations, so they compare only between sites with like neighbours, and to about 0.03 electron. A positive imbalance makes Vzz more positive, but uneven p orbitals, which aren't counted, often outweigh it.", "The isomer shift is against a source in Pt, from the density at the nucleus by a straight line that is fitted to the measured shifts of 12 sites. It misses those by nearly a fifth of their range, so the shift isn't given as a value.", "The remaining notes are on the crystal's structure and ground state.", "Learned potentials relaxed some other structures of this formula and put them higher, and DFT didn't calculate them, so one may still be lower."]}, "run_times": {"this_property": ["r²SCAN single point with electric field gradients (22 atoms, 128 k-points): 18 s on 4 vCPUs (Intel Xeon).", "r²SCAN single point (22 atoms, 128 k-points): 29 s on 4 vCPUs (AMD EPYC).", "Together these used 3.1 vCPU-minutes."]}}